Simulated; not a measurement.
{"formula": "Zr3Nb2Sn3", "space_group": "P6_3/mcm", "property": "Mössbauer parameters", "of": {"nucleus": "119Sn"}, "method": {"name": "r²SCAN", "program": "dft", "known_error": "In our tests its isomer shifts missed 27 measured ones by 0.12 mm/s on average, and its splittings were typically a quarter off, and too large for tin(II)."}, "notes": ["The parameters are for atoms at rest. Velocities are for the γ ray of 23.87 keV. The splitting has the sign of eQVzz, for the excited level's tabulated quadrupole moment Q of −132 mb (Stone, IAEA, INDC(NDS)-0833, 2021).", "The isomer shift is against CaSnO₃ or SnO₂, from the density at the nucleus by a straight line that is fitted to the measured shifts of 27 sites. How well it ranks similar crystals hasn't been tested.", "Spin–orbit coupling is left out, which can move the gradients at and beside Sn. In our tests it moved some heavy elements' by next to nothing, and Bi's in Bi₂Se₃ by over half."], "values": {"sites": {"Sn": {"isomer_shift_mm_per_s": 1.61, "quadrupole_splitting_mm_per_s": -0.91, "Vzz_1e21_V_per_m2": 10.3, "asymmetry": 0.63, "Vzz_axis": "along c"}}}, "structure": {"cell": {"a": 8.375, "c": 5.623}, "sites": [["Zr", "6g", 0.2476, 0, 0.25], ["Nb", "4d", "1/3", "2/3", 0], ["Sn", "6g", 0.6043, 0, 0.25]], "relaxed_in": "r²SCAN", "starting_structure": "a guess, made by putting other elements into another crystal's structure, and relaxing or resizing it with learned potentials"}, "ground_state": {"method": "r²SCAN", "program": "dft", "energy_above_hull_meV_per_atom": 4, "magnetic_order": "none"}, "notes_on_the_results": {"notes": ["By Löwdin's projections, Sn's valence shell holds 1.27 s and 3.08 p electrons, of which the p orbital along the axis of Vzz holds 0.96 electrons, and the two across it 1.06 each on average. These counts move charge from anions to cations, so they compare only between sites with like neighbours, and to about 0.03 electron. In our tests an imbalance of under 0.2 electron followed the gradient poorly. In a few test crystals an s electron was worth about +3.6 mm/s of shift, and a p electron −0.4."]}, "run_times": {"this_property": ["r²SCAN single point with electric field gradients (16 atoms, 768 k-points): 17 s on 16 vCPUs (AMD EPYC).", "r²SCAN single point with electric field gradients (16 atoms, 324 k-points): 29 s on 4 vCPUs (AMD EPYC).", "r²SCAN single point (16 atoms, 324 k-points): 43 s on 4 vCPUs (AMD EPYC).", "Together these used 9.3 vCPU-minutes."]}}